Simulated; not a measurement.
{"formula": "NaMnIn2Cl5", "space_group": "Cmc2_1", "property": "magnetic ground state among collinear orders", "method": {"name": "r²SCAN+U+rVV10 (U = 1.7 eV on Mn)", "program": "dft", "known_error": "On oxides and halides with a U in our tests, it told rightly whether a magnet has a net moment or is an antiferromagnet in 158 of 184, missed measured ordered moments by 0.3 μB on average, and gave an order to 10 of 11 that really have none. Its competing phases and elements may have used any of our builds. Put on one zero, their energies agreed within 0.13 meV per atom in nine of ten, but about one magnetic run in fifty ended in another state."}, "notes": ["The moments are spins alone, and a site's is that within a sphere whose radius is about 0.4 of its atom's shortest bond.", "In our tests on five chlorides and bromides, the gap in r²SCAN with a U was up to 1.5 eV too narrow."], "caution": "Some of these results are doubtful; see the notes after them.", "values": {"magnetic_order": "antiferromagnetic", "kind_of_order_is_decided_in_this_method": true, "net_moment_μB_per_formula_unit": 0.0, "site_moments_μB": {"Mn": [4.38, -4.38]}, "list_of_orders": [{"order": "the ground state's order (spins opposed in all of the Mn–Mn pairs at 4.06 Å, none at 6.75 Å and half at 8.84 Å)", "energy_meV_per_magnetic_atom": -15.1}, {"order": "spins opposed in all of the Mn–Mn pairs at 4.06 Å, half at 6.75 Å and half at 8.84 Å", "energy_meV_per_magnetic_atom": -15.0}, {"order": "spins opposed in all of the Mn–Mn pairs at 4.06 Å, all at 6.75 Å and half at 8.84 Å", "energy_meV_per_magnetic_atom": -14.9}, {"order": "spins opposed in none of the Mn–Mn pairs at 4.06 Å, all at 6.75 Å and all at 8.84 Å", "energy_meV_per_magnetic_atom": -0.2}, {"order": "parallel spins", "energy_meV_per_magnetic_atom": 0}]}, "structure": {"cell": {"a": 4.047, "b": 17.22, "c": 13.424}, "sites": [["Na", "4a", 0, 0.2128, 0], ["Mn", "4a", 0, 0.4787, 0.4373], ["In", "4a", 0, 0.1106, 0.6754], ["In", "4a", 0, 0.1583, 0.2909], ["Cl", "4a", 0, 0.0477, 1.0345], ["Cl", "4a", 0, 0.2813, 0.6397], ["Cl", "4a", 0, 0.3391, 0.3738], ["Cl", "4a", 0, 0.3795, 0.9977], ["Cl", "4a", 0, 0.4765, 0.7679]], "relaxed_in": "r²SCAN+U+rVV10 (U = 1.7 eV on Mn)", "starting_structure": "a calculated one from the Alexandria database"}, "ground_state": {"method": "r²SCAN+U+rVV10", "program": "dft", "energy_above_hull_meV_per_atom": 48}, "notes_on_the_results": {"notes": ["By their coarse meshes of k-points, the list's energies can be several meV off.", "The crystal's relaxation moved far from the starting structure.", "Spins are opposed in all of the Mn–Mn pairs at 4.05 Å. The spins form alternating (110) layers, 3.9 Å apart.", "This is the lowest state found from 14 collinear starts. The list's distances and energies, per Mn, are from rougher runs with fewer k-points, on the structure relaxed from parallel spins. With the two compared states relaxed and with the full k-points, this state lies 15.5 meV per Mn below parallel spins. The list leaves out further states, from −0.1 up."]}}